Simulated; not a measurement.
{"formula": "ScHf4N5", "space_group": "I4/m", "property": "relaxed structure and formation energy", "method": {"name": "r²SCAN", "program": "dft", "known_error": "On compounds other than oxides and halides in our tests, it missed measured formation enthalpies by 0.06 eV per atom and volumes by 1.6% on average. Its competing phases and elements may have used any of our builds. Put on one zero, their energies agreed within 0.13 meV per atom in nine of ten, but about one magnetic run in fifty ended in another state."}, "notes": ["A learned potential took the relaxation's first steps, and DFT finished it. No distortion of lower symmetry was looked for, except any that an order of spins or orbitals brings, so the crystal may be unstable against one.", "The values with spin–orbit coupling rest on a further run, with no atom moved. All the others leave it out.", "The hull is built from a list of measured and predicted phases of these elements, in the same method. Most of those were relaxed by a learned potential and then loosely by DFT, which in a few left the potential's cell as it was.", "In our tests the cohesive energies of 22 transition metals missed by 0.4 eV per atom on average, and a compound carries its elements' errors in proportion.", "The states at the Fermi level are averaged over about 0.1 eV.", "A label such as N1 counts that element's sites, in the structure's order.", "The formation energy is relative to hcp Sc (ferromagnetic in r²SCAN, unlike the real metal; the moments lower that metal by about 40 meV per Sc atom), hcp Hf and N₂ molecules.", "Our list of phases has no other structure of this formula, so none was compared."], "values": {"formation_energy_eV_per_atom": -1.985, "energy_above_hull_meV_per_atom": 10, "cohesive_energy_eV_per_atom": 7.33, "band_gap_eV": 0.0, "states_at_fermi_level_per_eV_per_atom": 0.27, "unenhanced_sommerfeld_coefficient_mJ_per_K2_per_mol_of_atoms": 0.65, "density_g_per_cm3": 11.95, "volume_Å3_per_atom": 11.51, "magnetic_order": "none", "formation_energy_with_spin_orbit_eV_per_atom": -1.98, "band_gap_with_spin_orbit_eV": 0.0, "states_at_fermi_level_with_spin_orbit_per_eV_per_atom": 0.28, "dimensions_of_bonding": 3, "is_polar": false, "nearest_neighbours_Å": {"Hf–N": 2.25, "Sc–N": 2.26}, "neighbours": {"Sc": "6 N at 2.26 Å and 12 Hf (4 at 3.18 and 8 at 3.19 Å) [ScN₆ octahedron]", "Hf": "6 N (2 at 2.25, 3 at 2.26 and 1 at 2.28 Å), 9 Hf at 3.17 to 3.22 Å and 3 Sc (1 at 3.18 and 2 at 3.19 Å) [HfN₆ octahedron]", "N1": "4 Hf at 2.26 Å and 2 Sc at 2.26 Å", "N2": "5 Hf (2 at 2.25, 2 at 2.26 and 1 at 2.28 Å) and 1 Sc at 2.26 Å"}, "lowest_mixture_of_other_formulas": [{"formula": "HfN", "space_group": "P6_3/mmc", "share_of_atoms": 0.6, "formation_energy_eV_per_atom": -1.918, "structure_is_from": "OQMD"}, {"formula": "ScHfN2", "space_group": "R-3m", "share_of_atoms": 0.4, "formation_energy_eV_per_atom": -2.111, "structure_is_from": "Alexandria"}], "energy_above_that_mixture_meV_per_atom": 10}, "structure": {"cell": {"a": 7.139, "c": 4.519}, "sites": [["Sc", "2a", 0, 0, 0], ["Hf", "8h", 0.201, 0.3974, 0], ["N", "2b", 0, 0, 0.5], ["N", "8h", 0.0987, 0.6992, 0]], "relaxed_in": "r²SCAN", "before_relaxation": {"source": "a calculated one from the Alexandria database", "space_group": "I4/m", "cell": {"a": 7.161, "c": 4.533}, "sites": [["Sc", "2a", 0, 0, 0], ["Hf", "8h", 0.2013, 0.3982, 0], ["N", "2b", 0, 0, 0.5], ["N", "8h", 0.0992, 0.6987, 0]]}}, "notes_on_the_results": {"notes": ["Through its 6 N, Sc shares edges with 12 Hf, and corners with 2 Sc (Sc–N–Sc 180°) and 4 Hf. Through its 6 N, Hf shares edges with 3 Sc and 9 Hf, and corners with 1 Sc and 5 Hf (Hf–N–Hf 178 to 180°).", "The HfN in the mixture lies 39 meV per atom below a measured form, which is in space group Fm-3m (COD 1539063).", "The relaxed crystal is itself among the listed phases, one from Alexandria.", "No lower state came from starting with parallel spins."]}, "run_times": {"relaxation_and_ground_state": ["The learned potential PET-MAD, first guess at the structure, which DFT may not use (10 atoms): 12 s on 4 vCPUs (AMD EPYC).", "r²SCAN single point, 5 runs (10 atoms): from 7 s (320 k-points, light settings) to 18 s (768 k-points) on 4 vCPUs (AMD EPYC), summing to 64 s.", "r²SCAN relaxation, 2 runs (10 atoms): 8 s (320 k-points, 5 steps) and 10 s (768 k-points, 4 steps) on 16 vCPUs (AMD EPYC).", "r²SCAN single point with band energies (10 atoms, 384 k-points, bands at 282 k-points): 10 s on 16 vCPUs (AMD EPYC).", "r²SCAN single point with density of states (10 atoms, 192 k-points, 1,536-point k-mesh for the density of states): 8 s on 16 vCPUs (AMD EPYC).", "r²SCAN+SOC single point with density of states (10 atoms, 192 k-points, 1,536-point k-mesh for the density of states): 23 s on 16 vCPUs (AMD EPYC).", "Together these used 21 vCPU-minutes."]}}